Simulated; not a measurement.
{"formula": "Cu3VTe2S2", "space_group": "Cmm2", "property": "second-order optical susceptibility", "method": {"name": "r²SCAN perturbation theory to third order, for the electrons at low frequency with the ions held", "program": "The DFT code, with our own scripts for the figures over directions", "known_error": "In our tests on CdTe, ZnGeP₂, GaAs and ZnO, whose gaps in r²SCAN are under 1.5 eV, the largest entries were 1.2, 1.2, 1.35 and 3.2 times those measured with infrared light (ZnO's by Zu et al., arXiv:2304.14532), and a smaller entry was far rougher."}, "notes": ["The response has local fields but no excitons, and keeps r²SCAN's own gap, which is about 0.7 eV on its k-mesh, though a mesh can miss the band edges.", "d is half of χ⁽²⁾, in Voigt's notation with x, y and z along a, b and c. Symmetry, and Kleinman's at low frequency, gives the entries that aren't listed, and all change sign in the inverted crystal.", "A powder's d is Kurtz and Perry's root mean square over orientations, which ignores phase matching. The largest d is a size, without its sign.", "Copper's filled 3d levels lie too high in r²SCAN, which often makes the gap far too narrow, so the electrons' response may be several times too large.", "The values leave out spin–orbit coupling.", "The remaining notes are on the crystal's structure and ground state.", "r²SCAN puts Cu's and Ag's filled d levels too high, so such a compound's gap is typically 0.6 to 1.1 eV too narrow, and can close."], "structure": {"cell": {"a": 7.799, "b": 8.202, "c": 5.62}, "sites": [["Cu", "2a", 0, 0, 0], ["Cu", "4c", 0.25, 0.25, 0.4624], ["V", "2a", 0, 0, 0.4808], ["Te", "4d", 0.2679, 0, 0.7401], ["S", "4e", 0, 0.2193, 0.2539]], "relaxed_in": "r²SCAN", "starting_structure": "a calculated one, made by putting other elements into a structure from the Materials Project or the Crystallography Open Database and relaxing it with the learned potential PET-OMat"}, "values": {"powder_d_pm_per_V": 18.2, "largest_d_with_pump_and_harmonic_polarised_alike_pm_per_V": 27.5, "light_polarised_for_that_d": "along c", "d_pm_per_V": {"d33": -27.5, "d31": 25.9, "d32": -2.0}, "refractive_indices_for_light_polarised": {"along a": 3.137, "along b": 2.882, "along c": 2.835}, "miller_ratio_pm_per_V": 0.04}, "ground_state": {"method": "r²SCAN", "program": "dft", "energy_above_hull_meV_per_atom": 5, "magnetic_order": "none"}, "notes_on_the_results": {"notes": ["Miller's ratio is the powder's d over the cube of the mean linear susceptibility. The run bounds its own numerical error at 0.47 pm/V in an entry of d."]}, "run_times": {"this_property": ["r²SCAN DFPT Raman tensors and χ⁽²⁾ with their ground state (8 atoms, 4×4×4 k-mesh, 6×6×6 k-mesh for the density and further k-points of its own for the field's response): 83 s on 16 vCPUs (AMD EPYC)."]}}